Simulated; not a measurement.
{"formula": "HfMn2", "space_group": "P6_3/mmc", "property": "relaxed structure and ground state", "method": {"name": "r²SCANh", "program": "dft", "in_general": "The crystal is relaxed with density functional theory in a plane-wave PAW code, using r²SCANh, a hybrid of r²SCAN with a tenth of exact exchange, with spin. DFT starts from a learned potential's guess (PET-MAD or PET-OMat) where that lies near the starting structure, and from the starting structure too where the guess goes far. A few collinear magnetic orders are tried wherever a moment survives, and the relaxation keeps the starting symmetry unless such an order lowers it. All this is at 0 K, for perfectly ordered crystals, without zero-point energy, spin–orbit coupling, a Hubbard U or long-range dispersion forces. Here r²SCAN relaxes each crystal first and searches its magnetic orders. r²SCANh then relaxes it again on a coarser k-mesh, and its energy is corrected to the usual mesh by the change that r²SCAN shows between the two. That leaves an error of about 2 meV per atom in an insulator, and up to 20 in a metal. Where both functionals give a crystal no moments and a gap of over 0.15 eV, and r²SCAN shows that the coarser mesh displaces its structure, that is corrected in the same way.", "caveats": ["In a magnetic alloy or element, r²SCANh has several states of the d orbitals, and one of lower symmetry may lie below this one. In our tests in HSE06 one did in four of eight such metals, by 0.04 to 0.21 eV per atom. Opposed spins can themselves lower the symmetry and reach such a state, so the difference between the two orders may be off by as much."]}, "notes": ["In a magnetic alloy or element, r²SCANh has several states of the d orbitals, and one of lower symmetry may lie below this one. In our tests in HSE06 one did in four of eight such metals, by 0.04 to 0.21 eV per atom. Opposed spins can themselves lower the symmetry and reach such a state, so the difference between the two orders may be off by as much.", "r²SCANh began from r²SCAN's result, and ran on a coarser k-mesh. Its energy is corrected to the usual mesh by the change that r²SCAN shows between the two, which in a metal leaves it uncertain by 5 to 20 meV per atom."], "values": {"volume_Å3_per_atom": 17.12, "density_g_per_cm3": 9.33, "formation_energy_eV_per_atom": -0.076, "band_gap_eV": 0.0, "magnetic_order": "antiferromagnetic", "net_spin_moment_μB_per_formula_unit": 0.0, "largest_atomic_spin_moment_μB": 3.88}, "structure": {"cell": {"a": 5.285, "c": 8.49}, "sites": [["Hf", "4f", "1/3", "2/3", 0.0695], ["Mn", "2a", 0, 0, 0], ["Mn", "6h", 0.8288, 0.6576, 0.25]], "relaxed_in": "r²SCANh", "starting_structure": "a measured one from the Crystallography Open Database", "before_relaxation": {"space_group": "P6_3/mmc", "cell": {"a": 4.995, "c": 8.213}, "sites": [["Hf", "4f", "1/3", "2/3", 0.063], ["Mn", "2a", 0, 0, 0], ["Mn", "6h", 0.833, 0.666, 0.25]]}}, "measured": ["Measured at an unlisted temperature: a = 4.995 Å and c = 8.213 Å (Wernick and Haszko, Journal of Physics and Chemistry of Solids 18, 207, 1961; COD 1523075). The relaxed volume is 15.7% larger. In the measured cell, the relaxed fractional coordinates put every atom within 0.06 Å of its measured place."], "notes_on_the_results": {"notes": ["Relaxed HfMn₂: space group P6_3/mmc, 12 atoms in the primitive cell, 17.12 Å³ per atom, 9.33 g/cm³", "Neighbours: Hf has 12 Mn (6 at 3.05, 3 at 3.09 and 3 at 3.11 Å) and 4 Hf (1 at 3.06 and 3 at 3.27 Å). Mn1 has 6 Mn at 2.64 Å and 6 Hf at 3.11 Å [icosahedron]. Mn2 has 6 Mn (2 at 2.57, 2 at 2.64 and 2 at 2.71 Å) and 6 Hf (4 at 3.05 and 2 at 3.09 Å) [icosahedron].", "Formation energy: −0.076 eV per atom, from hcp Hf (space group P6_3/mmc) and antiferromagnetic δ-Mn (space group Im-3m, not its usual form).", "Magnetism: antiferromagnetic, with no net moment. Spins are opposed in 2/3 of the Mn2–Mn2 pairs at 2.57 Å and in all of the Mn1–Mn2 pairs at 2.64 Å. The moments within atomic spheres, whose radii are about 0.4 of each atom's shortest bond and so grow with it, are Hf ±0.33; Mn1 ±3.88; Mn2 ±3.73 and ±3.63 μB. r²SCAN searched the magnetic orders from 38 collinear starts, and its best whose large Mn spins aren't parallel was then relaxed in r²SCANh too. In r²SCANh that lies 136 meV per Mn below the state whose large Mn spins are parallel, give or take 30 on these k-meshes. In r²SCAN itself, the best order whose large Mn spins aren't parallel lies 199 meV per Mn below the state whose large Mn spins are parallel.", "This order strains the crystal by up to 1.4% and shifts atoms by up to 0.08 Å, which is averaged out in the structure above.", "r²SCAN had relaxed the crystal to 15.83 Å³ per atom.", "Band gap (r²SCANh): none, so it is a metal."]}, "run_times": {"this_calculation": ["r²SCAN single point, 7 runs (12 atoms, spin-polarised): from 23 s (75 k-points) to 4.1 min (245 k-points, light settings) on 4 vCPUs, summing to 7.4 min.", "r²SCAN single point (12 atoms, 245 k-points, spin-polarised, light settings): 3.8 min on 16 vCPUs (AMD EPYC).", "r²SCAN single point (24 atoms, 160 k-points, spin-polarised, light settings): 6.0 min on 32 vCPUs (AMD EPYC).", "r²SCAN relaxation, 9 runs (spin-polarised): from 12 s (12 atoms, 320 k-points, 6 steps) to 3.0 min (12 atoms, 320 k-points, 8 steps) on 16 vCPUs, summing to 8.8 min.", "r²SCAN single point, 20 runs (12 atoms): from 7 s (245 k-points, light settings) to 5.0 min (245 k-points, spin-polarised, light settings) on 4 vCPUs, summing to 14 min.", "r²SCAN single point, 21 runs (spin-polarised): from 10 s (12 atoms, 600 k-points) to 58 s (24 atoms, 160 k-points, light settings) on 16 vCPUs, summing to 9.7 min.", "r²SCANh single point, 4 runs (spin-polarised): from 2.2 min (12 atoms, 108 k-points) to 21 min (24 atoms, 54 k-points) on 32 vCPUs (AMD EPYC), summing to 44 min.", "r²SCANh relaxation, 2 runs (spin-polarised): 10 min (12 atoms, 108 k-points, 6 steps) and 70 min (24 atoms, 54 k-points, 5 steps) on 32 vCPUs (Intel Xeon).", "Together these used 77 vCPU-hours."]}}